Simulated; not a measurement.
{"formula": "V7Sb3O24", "space_group": "P1", "property": "refractive index and optical absorption", "method": {"name": "r²SCAN+U by independent particles, moved to HSE06's gap, without excitons, local fields, phonons or spin–orbit coupling", "program": "dft", "known_error": "We have no test on magnets, and in our tests on 54 other crystals with direct gaps over 1.2 eV, it missed the refractive index measured below the gap by 3% on average."}, "notes": ["In a magnet one shift for all transitions is crude, and those within an ion's own shell, which colour many such crystals, are missing. If p, d or f levels of Sb form a band edge, spin–orbit coupling mixes them, which can brighten a weak or forbidden transition, though not one that parity forbids.", "HSE06 can hold up moments and open a false gap in a compound that is really a metal, as many with one d electron or a mixed valence are.", "The onsets share the error of HSE06's gap. In our tests on seven magnetic oxides of Ti or V, HSE06's gap was 0.9 to 2.2 eV wider than the measured one.", "Coordinates of k are in the reciprocal axes of the conventional cell.", "The remaining notes are on the crystal's structure and ground state.", "In our tests on oxides, the gap in r²SCAN with a U missed measured ones by 0.5 eV on average, and was about as often too wide as too narrow.", "r²SCAN+U can choose the wrong magnetic order, or give one to a crystal that really has none.", "With a U, an order of the d orbitals can distort a crystal far more than it really does."], "caution": "The crystal's structure or ground state is in some doubt; see the notes after the results.", "values": {"refractive_index_at_long_wavelengths": 1.97, "electronic_permittivity": 3.86, "refractive_index_at_589_nm": 2.07, "refractive_index_at_589_nm_by_polarisation": {"at 53° from c": 2.06, "at 26° from b": 2.07, "at 23° from a": 2.08}, "birefringence_at_long_wavelengths": 0.015, "birefringence_at_589_nm": 0.024, "abbe_number": null, "onset_of_direct_absorption_at_1_per_μm_eV": 2.37, "onset_above_band_gap_eV": 0.06, "onset_of_direct_absorption_at_10_per_μm_eV": 3.25, "direct_absorption_at_589_nm_per_μm": 0, "efficiency_of_an_ideal_solar_cell_0.5_μm_thick_by_direct_absorption_percent": 12.3}, "structure": {"cell": {"a": 8.894, "b": 8.896, "c": 9.32, "alpha": 61.58, "beta": 90, "gamma": 60.03}, "sites": [["V", "1a", 0, 0, 0], ["V", "1a", 0.0648, 0.4327, 0.4952], ["V", "1a", 0.2759, 0.4327, 0.0006], ["V", "1a", 0.5012, 0.7108, 0.4987], ["V", "1a", 0.5666, 0.7093, 0.0001], ["V", "1a", 0.7797, 0.9967, 0.4966], ["V", "1a", 0.8892, 0.4972, 0.823], ["Sb", "1a", 0.1735, 0.9327, 0.6699], ["Sb", "1a", 0.3852, 0.5041, 0.3125], ["Sb", "1a", 0.6765, 0.9245, 0.1826], ["O", "1a", 0.0234, 0.4229, 0.6701], ["O", "1a", 0.0377, 0.0123, 0.8153], ["O", "1a", 0.1171, 0.3966, 0.9686], ["O", "1a", 0.1344, 0.202, 0.5176], ["O", "1a", 0.2035, 0.8094, 0.1673], ["O", "1a", 0.2305, 0.6518, 0.8162], ["O", "1a", 0.2317, 0.4831, 0.4609], ["O", "1a", 0.2566, 0.4726, 0.1667], ["O", "1a", 0.2922, 0.8471, 0.521], ["O", "1a", 0.3975, 0.8481, 0.8112], ["O", "1a", 0.4908, 0.2252, 0.0446], ["O", "1a", 0.5147, 0.537, 0.4542], ["O", "1a", 0.5254, 0.8918, 0.3347], ["O", "1a", 0.5397, 0.5273, 0.1625], ["O", "1a", 0.5545, 0.8831, 0.0446], ["O", "1a", 0.5628, 0.201, 0.4546], ["O", "1a", 0.6659, 0.5812, 0.6777], ["O", "1a", 0.763, 0.5806, 0.9742], ["O", "1a", 0.7952, 0.9648, 0.3269], ["O", "1a", 0.8259, 0.7811, 0.6721], ["O", "1a", 0.8317, 0.9541, 0.0368], ["O", "1a", 0.8646, 0.6237, 0.3246], ["O", "1a", 0.9338, 0.2245, 0.9723], ["O", "1a", 0.9401, 0.0419, 0.5242]], "relaxed_in": "r²SCAN+U (U = 1 eV on V)", "starting_structure": "a guess, made by putting other elements into another crystal's structure, and relaxing or resizing it with learned potentials"}, "ground_state": {"method": "r²SCAN+U", "program": "dft", "energy_above_hull_meV_per_atom": 0, "magnetic_order": "ferromagnetic", "kind_of_order_is_decided_in_this_method": false}, "notes_on_the_results": {"notes": ["Every transition is moved up by 1.16 eV, which makes the least direct gap 2.34 eV, as in HSE06. The band gap in HSE06 is 2.32 eV, and without a phonon or the flip of a spin nothing is absorbed between the two.", "The transition across r²SCAN+U's least direct gap, at the zone-boundary point k = (0.5, 0.5, 0.5), is forbidden or nearly so: its Kane energy 2|p|²/m is under 0.01 eV. The first transition at that point whose mean Kane energy is 1 eV or more lies 3.00 eV higher.", "The polarisations' onsets lie close together: their spread, from where one reaches 1 per μm to where all do, is 0.04 eV.", "Up to 9 eV, the mean ε₂, smoothed, has peaks of 0.69 at 2.8 eV, 1.2 at 3.4 eV, 4.3 at 5.5 eV and 4.9 at 7.1 eV.", "The mean index rises by 0.1070 from 656 to 486 nm, for an Abbe number of 10.0, which doesn't count, since the crystal absorbs at or near those wavelengths.", "Sunlight (AM1.5G) offers 8.7 mA/cm² above the band gap of 2.32 eV, of which a film 500 nm thick on a mirror, with no reflection at its front, absorbs 6.6. With only the radiative loss of a perfect absorber with that gap, a film's efficiency would be 12.3%.", "The remaining notes are on the crystal's structure and ground state.", "The crystal's structure is within 0.1 Å of space group R3.", "The crystal's relaxation began in space group R3 with 34 atoms in the primitive cell, and didn't keep that symmetry.", "The magnetic order is undecided, since the lowest states are too close to rank with confidence. The spins lie 8.9 Å or more apart and hardly couple, so they would be paramagnetic at all but the lowest temperatures.", "The gap depends on the order: in r²SCAN+U and on the same k-points, another state, with opposed spins and no net moment, has a gap that is 0.06 eV wider."]}, "run_times": {"this_property": ["HSE06 single point with band energies (34 atoms, 3×3×3 k-mesh, bands at 11 k-points, spin-polarised): 6.7 min on 32 vCPUs (AMD EPYC).", "r²SCAN+U single point with independent-particle optics, 2 runs (34 atoms, 80 k-points, spin-polarised): 6.4 min (1 k-point for the optics, 80 empty bands) and 49 min (145 empty bands) on 16 vCPUs (AMD EPYC).", "Together these used 18 vCPU-hours."]}}